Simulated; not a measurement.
{"formula": "Cs2ReIBr5", "space_group": "I4mm", "property": "refractive index and optical absorption", "method": {"name": "r²SCAN+rVV10 by independent particles, moved to HSE06's gap, without excitons, local fields, phonons or spin–orbit coupling", "program": "dft", "known_error": "We have no test on magnets, and in our tests on 54 other crystals with direct gaps over 1.2 eV, it missed the refractive index measured below the gap by 3% on average."}, "notes": ["In a magnet one shift for all transitions is crude, and those within an ion's own shell, which colour many such crystals, are missing. If p, d or f levels of Re and I form a band edge, spin–orbit coupling mixes them, which can brighten a weak or forbidden transition, though not one that parity forbids.", "Spin–orbit coupling, which is left out, may change the gap and this spectrum.", "The onsets share the error of HSE06's gap. In our one test on a magnet of a 4d or 5d metal HSE06's gap was about 2 eV wider than the measured one, and in 44 magnetic insulators of 3d metals it missed by 0.7 eV on average.", "The remaining notes are on the crystal's structure and ground state.", "Without a U, the gap in r²SCAN+rVV10 of a compound with moments on an open d shell can be several times too narrow.", "With spin–orbit coupling a gap in r²SCAN+rVV10 is usually too narrow, so it needn't be nearer the real one than the gap without.", "The magnetic orders were compared without spin–orbit coupling, which is strong on Re, and can change which is lowest.", "r²SCAN+rVV10 can choose the wrong magnetic order, or give one to a crystal that really has none."], "structure": {"cell": {"a": 7.687, "c": 10.653}, "sites": [["Cs", "4b", 0, 0.5, 0], ["Re", "2a", 0, 0, 0.2499], ["I", "2a", 0, 0, -0.0052], ["Br", "2a", 0, 0, 0.4881], ["Br", "8c", 0.2323, 0.2323, 0.2496]], "relaxed_in": "r²SCAN+rVV10", "starting_structure": "a calculated one from the Alexandria database"}, "values": {"refractive_index_at_long_wavelengths": 2.01, "electronic_permittivity": 4.04, "refractive_index_at_589_nm": 2.12, "refractive_index_at_589_nm_by_polarisation": {"across c": 2.08, "along c": 2.18}, "birefringence_at_long_wavelengths": 0.059, "birefringence_at_589_nm": 0.093, "abbe_number": null, "onset_of_direct_absorption_at_1_per_μm_eV": 2.92, "onset_above_band_gap_eV": 0.18, "onset_of_direct_absorption_at_10_per_μm_eV": 2.96, "direct_absorption_at_589_nm_per_μm": 0, "efficiency_of_an_ideal_solar_cell_0.5_μm_thick_by_direct_absorption_percent": 5.3}, "ground_state": {"method": "r²SCAN+rVV10", "program": "dft", "energy_above_hull_meV_per_atom": 7, "magnetic_order": "antiferromagnetic"}, "notes_on_the_results": {"notes": ["Every transition is moved up by 0.90 eV, which makes the least direct gap 2.74 eV, as in HSE06. That is also its band gap.", "The transition across r²SCAN+rVV10's least direct gap is forbidden or nearly so: its Kane energy 2|p|²/m is under 0.01 eV. The first transition at that point whose mean Kane energy is 1 eV or more lies 1.43 eV higher.", "The polarisations' onsets lie close together: their spread, from where one reaches 1 per μm to where all do, is 0.01 eV.", "Up to 10 eV, the mean ε₂, smoothed by 0.1 eV, has 6 peaks, of which the lowest in energy and the most prominent are 1.8 at 3.0 eV, 2.5 at 4.2 eV, 3.0 at 6.6 eV and 4.3 at 8.8 eV.", "The mean index rises by 0.1199 from 656 to 486 nm, for an Abbe number of 9.3, which doesn't count, since the crystal absorbs at or near those wavelengths.", "Sunlight (AM1.5G) offers 3.6 mA/cm² above the band gap of 2.74 eV, of which a film 500 nm thick on a mirror, with no reflection at its front, absorbs 2.4. With only the radiative loss of a perfect absorber with that gap, a film's efficiency would be 5.3%."]}, "run_times": {"this_property": ["HSE06 single point with band energies (18 atoms, 18 k-points, bands at 6 k-points, spin-polarised): 41 s on 16 vCPUs (AMD EPYC).", "r²SCAN+rVV10 single point with independent-particle optics (18 atoms, 64 k-points, 202 bands, k·p interpolation between the k-points, spin-polarised): 45 s on 16 vCPUs (AMD EPYC).", "r²SCAN+rVV10 single point with independent-particle optics (18 atoms, 64 k-points, 1 k-point for the optics, 47 empty bands, spin-polarised): 25 s on 16 vCPUs (AMD EPYC).", "Together these used 30 vCPU-minutes."]}}